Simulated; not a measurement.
{"formula": "MgCoPt2", "space_group": "P4/mmm", "property": "magnetocrystalline anisotropy and orbital moments", "method": {"name": "r²SCAN with spin–orbit coupling, by second variation with a local stand-in for r²SCAN's exchange–correlation kernel in the spins' response", "program": "dft", "known_error": "On 20 ferromagnetic metals in our tests, given their measured structures and orders, it had the measured easy direction for 15 and the anisotropy constant within a factor of two for 10, but another order can reverse its sign."}, "notes": ["Orbital moments are means over a site's atoms, within atomic spheres, in second variation, and positive where parallel to the atom's spin.", "With so heavy an element, second variation can be a third off a self-consistent result.", "The finest k-mesh has 22,815 points, with 45 empty bands and a smearing of 0.1 eV.", "The anisotropy is for 0 K, and includes the dipolar energy. We haven't tested the orbital moments against measurements.", "The remaining notes are on the crystal's structure and ground state.", "r²SCAN puts the magnetic metals Cr, Fe and Co too low in energy beside many of their compounds, so one that has been made can seem unstable, most of all where that element is among its competing phases.", "r²SCAN can give a metal moments that are too large, or that the real one lacks, and can choose the wrong order."], "caution": "The crystal's structure or ground state is in some doubt; see the notes after the results.", "values": {"anisotropy_constant_MJ_per_m3": -2.22, "anisotropy_energy_meV_per_magnetic_atom": -0.8, "easy_plane_at_right_angles_to": "c", "direction_is_clear_of_the_k_point_error": true, "field_that_turns_it_out_of_the_plane_T": 11, "spin_magnetisation_T": 0.5, "orbital_moments_μB": {"spins along c": {"Co": 0.102, "Pt": 0.049}, "spins along a": {"Co": 0.041, "Pt": 0.045}}}, "structure": {"cell": {"a": 2.813, "c": 7.286}, "sites": [["Mg", "1a", 0, 0, 0], ["Co", "1b", 0, 0, 0.5], ["Pt", "2h", 0.5, 0.5, 0.2637]], "relaxed_in": "r²SCAN", "starting_structure": "a calculated one from the Alexandria database"}, "ground_state": {"method": "r²SCAN", "program": "dft", "energy_above_hull_meV_per_atom": 74, "magnetic_order": "ferromagnetic", "kind_of_order_is_decided_in_this_method": false}, "notes_on_the_results": {"notes": ["Spin–orbit coupling is added to the collinear state by second variation. In r²SCAN the spin moments within atomic spheres are Co 2.23, Pt 0.21 μB.", "The spins lie in the plane at right angles to c. Along c they cost 0.80 meV per magnetic atom more, so K = −2.22 MJ/m³, to within about 0.21 from the k-points and their smearing.", "In meV per magnetic atom, the energy along a less that along c is made of −0.74 from spin–orbit coupling in second variation and −0.06 from the dipolar fields of every atom's moment (without a sample's shape). Half the change in each element's spin–orbit energy is Mg +0.00, Co +1.15, Pt −1.84. That splits what two elements cause together equally between them, and would add up to the first part if second order were exact.", "As a magnet it has no easy axis, and so no magnetic hardness.", "The remaining notes are on the crystal's structure and ground state.", "The magnetic order is undecided, since the lowest states are too close to rank with confidence."]}, "run_times": {"this_property": ["r²SCAN single point with force-theorem magnetic anisotropy (4 atoms, 845 k-points, spin-polarised): 68 s on 4 vCPUs (Intel Xeon).", "r²SCAN single point with force-theorem magnetic anisotropy, 2 runs (4 atoms, 845 k-points, spin-polarised): 35 s (6,760-point k-mesh for the non-self-consistent bands) and 95 s (22,815-point k-mesh for the non-self-consistent bands) on 16 vCPUs (Intel Xeon).", "pymatgen, Ewald sums of magnetic dipoles: 1 s on 4 vCPUs (AMD EPYC).", "Together these used 39 vCPU-minutes."]}}